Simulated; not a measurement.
{"subject": "Diffusion of Zr along the Σ13 (431)[-111] symmetric tilt boundary of Cu (fcc)", "series": ["Solutes and the host's own atoms diffusing along the Σ13 (431)[-111] symmetric tilt boundary of Cu (fcc), in which the moving element changes", "Diffusion of Zr along grain boundaries of Cu (fcc), in which the boundary changes", "Diffusion of Zr along the Σ13 (431)[-111] symmetric tilt boundary of metals, in which the host changes"], "method": "Plane-wave PAW r²SCAN, at a cutoff of 450 eV, with no spin–orbit coupling, zero-point energy, tunnelling or entropy. The periodic cell has 204 sites and one defect, 9.8 Å from its images. Its size is fixed, as are the atoms at its second boundary, 12.2 Å away. The perfect crystal's cell has 108 sites, and meshes that are about as dense. A learned potential proposed the defect's forms and the hops between them, some of several atoms at once, within about 4.5 Å of the boundary. An optimiser of ours then relaxed on r²SCAN's forces the forms that might be lowest, and the forms and saddles of the lowest routes, aiming at 0.03 eV/Å, on 4 k-points and with a Gaussian smearing of 0.25 eV. Those runs had no spin. It passed by those of the host's hops that the potential, corrected by the case's DFT results, put about 0.3 eV or more under their route's top. For some lesser hop it found only a path that stays under the route's top, and no saddle. Hops in which atoms pass from site to site in a ring round the cell were left out. Each relaxed hop was traced from end to end, in steps that move no atom by more than about 1 Å, so a short one may have no points but its ends and its top. No frequencies were calculated. Each energy is a single point on 25 k-points, with a search for lower electronic states, extrapolated from a smearing of 0.15 eV. There the program solves a few k-points and interpolates to the rest, and the search's trials take a coarser mesh. The other methods are such single points on r²SCAN's deciding structures, on 25 k-points, scaled to their own volume of Cu: PBEsol (360 eV, lengths × 0.9964) and RPBE (360 eV, lengths × 1.0269). Lengths, charges and moments are r²SCAN's. A route is a chain of hops that carries Zr on without end, at least partly along the named direction, and its migration barrier is its highest point over that defect's lowest form. A guest and its vacancy or extra atom travel together, within about half the cell's width, so routes on which they part are left out. Each activation energy counts from the lowest state in its own cell, so where the boundary binds the mover it can have a higher one than the crystal and still carry more. An activation energy adds the cost of forming that defect from the lowest state of Zr in the same cell, with the host's atoms taken from or given to the perfect crystal.", "known_errors": "In random cases without a gap, a second search, twice as hard and on another potential, changed the easiest direction's value by 0.03 eV on average (2% of the mean value), and by over 0.1 eV in 4 of 32, and the other direction's by 0.02 eV on average (1% of the mean value), and by over 0.1 eV in 3 of 32. In tests, mostly of metals' grain boundaries, a new search in a cell of about twice the area changed the easiest direction's value by 0.15 eV on average (8% of the mean value), and by over 0.1 eV in 7 of 12, and the other direction's by 0.13 eV on average (6% of the mean value), and by over 0.1 eV in 3 of 11. One ordered boundary or interface at 0 K isn't a real one, which is more disordered and has many routes.", "lab_check": "This sort missed its lab check, of activation energies in metals. Differences between guests in one metal were off by 0.41 eV, or 148% of their measured size. Differences between metals' self-diffusion were off by 0.50 eV, or 54% of their measured size. Most guests' measurements are of the triple product, which includes segregation, and were compared with the route's top over the guest in the perfect crystal. The median of three of our higher-energy boundaries stood for a polycrystal. Each was taken in its easiest direction, though a real polycrystal needs the harder ones too.", "clean_boundary": {"method": "r²SCAN", "crystal": "fcc", "sigma": 13, "disorientation_deg": 27.8, "energy_J_m2": 0.94, "excess_volume_A": 0.28, "work_of_separation_J_m2": 2.81, "roomiest_hole_radius_A": 1.92, "roomiest_hole_radius_in_the_bulk_A": 1.79, "repeat_in_coincidence_cells": 1, "found_by": "A search of 692 trials on interatomic potentials, ranked by the learned PET-MAD, varied the grains' slide, the boundary's number of atoms and its repeat, at the crystal's composition. r²SCAN relaxed the lowest candidates, and this is the lowest of those that ended soundly, or the simplest that ties with it. Another form lies within 3% of its energy."}, "doubts": ["Some of these results are doubtful; see the notes after them."], "in_the_perfect_crystal": [{"defect": "Zr on a site", "searched": {"PET-MAD": {"starts": 5, "forms": 1}, "r²SCAN": {"forms": 1}}, "forms": [{"form": "A", "Zr": {"neighbours_A": {"Cu": [2.63, 2.63, 2.63, 2.63, 2.63, 2.63, 2.63, 2.63, 2.63, 2.63, 2.64, 2.64]}, "next_atom_beyond_those_A": 3.56, "Voronoi_volume_A3": 12.9, "from_the_nearest_Cu_site_A": 0.0, "Bader_charge_e": 1.51}, "over_the_lowest_form_eV": {"r²SCAN": 0.0}}], "lowest_form_over_the_lowest_state_of_Zr_here_eV": {"r²SCAN": 0.0, "PBEsol": 0.0, "RPBE": 0.0}}, {"defect": "Zr in place of Cu, with one Cu vacancy", "searched": {"PET-MAD": {"starts": 20, "forms": 6, "paths": 9}, "r²SCAN": {"forms": 2, "paths": 2}}, "forms": [{"form": "A", "Zr": {"neighbours_A": {"Cu": [2.57, 2.57, 2.57, 2.57, 2.64, 2.64, 2.74, 2.74, 2.74, 2.74, 2.83]}, "next_atom_beyond_those_A": 3.25, "Voronoi_volume_A3": 14.6, "from_the_nearest_Cu_site_A": 0.35, "Bader_charge_e": 1.55}, "emptiest_Cu_site_before_it_was_emptied": {"neighbours_A": {"Cu": [2.53, 2.53, 2.53, 2.53, 2.53, 2.53, 2.53, 2.53, 2.53, 2.53, 2.53, 2.53]}, "next_atom_beyond_those_A": 3.58, "Voronoi_volume_A3": 11.4}, "nearest_atom_to_that_site_now_A": 2.18, "Zr_to_that_A": 2.18, "over_the_lowest_form_eV": {"r²SCAN": 0.0}}, {"form": "B", "Zr": {"neighbours_A": {"Cu": [2.62, 2.63, 2.63, 2.63, 2.63, 2.63, 2.63, 2.64, 2.64, 2.64, 2.65, 2.65]}, "next_atom_beyond_those_A": 3.54, "Voronoi_volume_A3": 12.9, "from_the_nearest_Cu_site_A": 0.03, "Bader_charge_e": 1.51}, "emptiest_Cu_site_before_it_was_emptied": {"neighbours_A": {"Cu": [2.53, 2.53, 2.53, 2.53, 2.53, 2.53, 2.53, 2.53, 2.53, 2.53, 2.53, 2.53]}, "next_atom_beyond_those_A": 3.58, "Voronoi_volume_A3": 11.4}, "nearest_atom_to_that_site_now_A": 2.42, "Zr_to_that_A": 4.36, "over_the_lowest_form_eV": {"r²SCAN": 0.24}}], "lowest_form_over_the_lowest_state_of_Zr_here_eV": {"r²SCAN": 0.86, "PBEsol": 0.96, "RPBE": 0.81}, "main_hops": [{"hop": 1, "between_forms": ["A", "A"], "atoms_that_move_A": [["Zr", 1.84]], "Zr_at_the_top": {"neighbours_A": {"Cu": [2.49, 2.49, 2.5, 2.5, 2.8, 2.81, 2.81, 2.81]}, "next_atom_beyond_those_A": 3.27, "Voronoi_volume_A3": 15.7, "Bader_charge_e": 1.59}, "top_over_its_two_ends_eV": {"r²SCAN": [0.28, 0.28]}, "top_over_the_lowest_form_eV": {"r²SCAN": 0.28}}, {"hop": 2, "between_forms": ["A", "B"], "atoms_that_move_A": [["Cu", 2.4]], "Cu_at_the_top": {"neighbours_A": {"Cu": [2.33, 2.34, 2.35, 2.35]}, "next_atom_beyond_those_A": 2.7, "Voronoi_volume_A3": 14.4, "Bader_charge_e": -0.0}, "top_over_its_two_ends_eV": {"r²SCAN": [0.7, 0.45]}, "top_over_the_lowest_form_eV": {"r²SCAN": 0.7}}], "lowest_route_in_any_direction": {"hops_in_a_repeat": 7, "repeat_A": 2.53, "highest_hop": 2, "migration_barrier_eV": {"r²SCAN": 0.7, "PBEsol": 0.71, "RPBE": 0.58}}}, {"defect": "Zr as an interstitial, or on a site beside an interstitial Cu atom", "not_calculated": "The learned potential put this defect's forms, and any routes that it found, over 1 eV above another's."}], "at_the_boundary": [{"defect": "Zr on a site", "searched": {"PET-MAD": {"starts": 30, "forms": 14}, "r²SCAN": {"forms": 1}}, "forms": [{"form": "A", "Zr": {"height_A": 0.0, "neighbours_A": {"Cu": [2.64, 2.65, 2.69, 2.7, 2.71, 2.75, 2.75, 2.75, 2.75, 3.09, 3.1, 3.11, 3.12, 3.17, 3.17, 3.25]}, "next_atom_beyond_those_A": 4.04, "Voronoi_volume_A3": 15.2, "from_the_nearest_Cu_site_A": 0.09, "Bader_charge_e": 1.61}, "over_the_lowest_form_eV": {"r²SCAN": 0.0}}], "lowest_form_over_the_lowest_state_of_Zr_here_eV": {"r²SCAN": 0.0, "PBEsol": 0.0, "RPBE": 0.0}}, {"defect": "Zr in place of Cu, with one Cu vacancy", "searched": {"PET-MAD": {"starts": 292, "forms": 179, "paths": 337}, "r²SCAN": {"forms": 51, "paths": 34, "further_tops_looked_at": 12}}, "forms": [{"form": "A", "Zr": {"height_A": 0.0, "neighbours_A": {"Cu": [2.61, 2.67, 2.74, 2.74, 2.79, 2.79, 2.83, 2.84, 2.84, 2.84, 2.98, 2.98, 3.07, 3.08]}, "next_atom_beyond_those_A": 3.53, "Voronoi_volume_A3": 15.5, "from_the_nearest_Cu_site_A": 0.31, "Bader_charge_e": 1.61}, "emptiest_Cu_site_before_it_was_emptied": {"height_A": 0.0, "neighbours_A": {"Cu": [2.29, 2.29, 2.42, 2.42, 2.43, 2.47, 2.49, 2.5, 2.5]}, "next_atom_beyond_those_A": 3.2, "Voronoi_volume_A3": 11.4}, "nearest_atom_to_that_site_now_A": 2.0, "Zr_to_that_A": 2.18, "over_the_lowest_form_eV": {"r²SCAN": 0.0}}, {"form": "B", "Zr": {"height_A": 0.0, "neighbours_A": {"Cu": [2.64, 2.65, 2.7, 2.71, 2.71, 2.75, 2.75, 2.77, 2.77, 3.07, 3.08, 3.08, 3.09, 3.16, 3.16, 3.27]}, "next_atom_beyond_those_A": 3.98, "Voronoi_volume_A3": 15.2, "from_the_nearest_Cu_site_A": 0.14, "Bader_charge_e": 1.62}, "emptiest_Cu_site_before_it_was_emptied": {"height_A": 0.0, "neighbours_A": {"Cu": [2.29, 2.29, 2.42, 2.42, 2.43, 2.47, 2.49, 2.5, 2.5]}, "next_atom_beyond_those_A": 3.2, "Voronoi_volume_A3": 11.4}, "nearest_atom_to_that_site_now_A": 1.9, "Zr_to_that_A": 4.2, "over_the_lowest_form_eV": {"r²SCAN": 0.08}}, {"form": "C", "Zr": {"height_A": 0.01, "neighbours_A": {"Cu": [2.62, 2.66, 2.69, 2.7, 2.74, 2.75, 2.75, 2.78, 2.78, 3.08, 3.09, 3.1, 3.11, 3.14, 3.15, 3.26]}, "next_atom_beyond_those_A": 3.99, "Voronoi_volume_A3": 15.2, "from_the_nearest_Cu_site_A": 0.16, "Bader_charge_e": 1.62}, "emptiest_Cu_site_before_it_was_emptied": {"height_A": 0.0, "neighbours_A": {"Cu": [2.29, 2.29, 2.42, 2.42, 2.43, 2.47, 2.49, 2.5, 2.5]}, "next_atom_beyond_those_A": 3.2, "Voronoi_volume_A3": 11.4}, "nearest_atom_to_that_site_now_A": 1.82, "Zr_to_that_A": 4.24, "over_the_lowest_form_eV": {"r²SCAN": 0.09}}, {"form": "D", "Zr": {"height_A": 1.18, "neighbours_A": {"Cu": [2.69, 2.69, 2.72, 2.74, 2.77, 2.79, 2.83, 2.85, 2.85, 2.91, 3.04, 3.15, 3.17, 3.18, 3.46]}, "next_atom_beyond_those_A": 3.81, "Voronoi_volume_A3": 16.3, "from_the_nearest_Cu_site_A": 0.75, "Bader_charge_e": 1.63}, "emptiest_Cu_site_before_it_was_emptied": {"height_A": 1.17, "neighbours_A": {"Cu": [2.33, 2.43, 2.43, 2.45, 2.46, 2.5, 2.54, 2.56, 2.57, 2.61, 2.64]}, "next_atom_beyond_those_A": 3.42, "Voronoi_volume_A3": 11.5}, "nearest_atom_to_that_site_now_A": 1.82, "Zr_to_that_A": 1.82, "host_atoms_well_off_their_sites": 1, "over_the_lowest_form_eV": {"r²SCAN": 0.48}}, {"form": "E", "Zr": {"height_A": 0.28, "neighbours_A": {"Cu": [2.62, 2.66, 2.72, 2.72, 2.74, 2.76, 2.77, 2.8, 2.91, 2.94, 3.05, 3.17]}, "next_atom_beyond_those_A": 3.36, "Voronoi_volume_A3": 16.7, "from_the_nearest_Cu_site_A": 0.32, "Bader_charge_e": 1.63}, "emptiest_Cu_site_before_it_was_emptied": {"height_A": 1.59, "neighbours_A": {"Cu": [2.45, 2.47, 2.51, 2.52, 2.53, 2.58, 2.58, 2.58, 2.62, 2.63, 2.64]}, "next_atom_beyond_those_A": 3.19, "Voronoi_volume_A3": 12.3}, "nearest_atom_to_that_site_now_A": 2.28, "Zr_to_that_A": 2.28, "over_the_lowest_form_eV": {"r²SCAN": 0.94}}, {"form": "F", "Zr": {"height_A": 0.09, "neighbours_A": {"Cu": [2.65, 2.67, 2.67, 2.71, 2.72, 2.72, 2.73, 2.75, 2.76, 3.02, 3.04, 3.1, 3.13, 3.15, 3.19]}, "next_atom_beyond_those_A": 3.99, "Voronoi_volume_A3": 15.2, "from_the_nearest_Cu_site_A": 0.11, "Bader_charge_e": 1.6}, "emptiest_Cu_site_before_it_was_emptied": {"height_A": 3.07, "neighbours_A": {"Cu": [2.46, 2.46, 2.49, 2.5, 2.51, 2.53, 2.55, 2.56, 2.57, 2.58, 2.59]}, "next_atom_beyond_those_A": 3.11, "Voronoi_volume_A3": 11.9}, "nearest_atom_to_that_site_now_A": 2.24, "Zr_to_that_A": 3.2, "over_the_lowest_form_eV": {"r²SCAN": 1.15}}, {"form": "G", "Zr": {"height_A": 0.84, "neighbours_A": {"Cu": [2.41, 2.55, 2.57, 2.61, 2.7, 2.74, 2.75, 2.76, 2.84, 2.85, 3.08, 3.16, 3.17, 3.19]}, "next_atom_beyond_those_A": 3.52, "Voronoi_volume_A3": 14.3, "from_the_nearest_Cu_site_A": 0.53, "Bader_charge_e": 1.55}, "emptiest_Cu_site_before_it_was_emptied": {"height_A": 0.0, "neighbours_A": {"Cu": [2.29, 2.29, 2.42, 2.42, 2.43, 2.47, 2.49, 2.5, 2.5]}, "next_atom_beyond_those_A": 3.2, "Voronoi_volume_A3": 11.4}, "nearest_atom_to_that_site_now_A": 1.77, "Zr_to_that_A": 2.02, "over_the_lowest_form_eV": {"r²SCAN": 1.24}}, {"form": "H", "Zr": {"height_A": 0.14, "neighbours_A": {"Cu": [2.56, 2.62, 2.71, 2.74, 2.77, 2.78, 2.81, 2.82, 2.83, 2.87, 2.89, 2.97]}, "next_atom_beyond_those_A": 3.34, "Voronoi_volume_A3": 16.0, "from_the_nearest_Cu_site_A": 0.34, "Bader_charge_e": 1.62}, "emptiest_Cu_site_before_it_was_emptied": {"height_A": 1.59, "neighbours_A": {"Cu": [2.45, 2.47, 2.51, 2.52, 2.53, 2.58, 2.58, 2.58, 2.62, 2.63, 2.64]}, "next_atom_beyond_those_A": 3.19, "Voronoi_volume_A3": 12.3}, "nearest_atom_to_that_site_now_A": 2.26, "Zr_to_that_A": 2.32, "over_the_lowest_form_eV": {"r²SCAN": 1.26}}, {"form": "I", "Zr": {"height_A": 1.16, "neighbours_A": {"Cu": [2.6, 2.62, 2.72, 2.72, 2.77, 2.77, 2.84, 2.86, 2.87, 2.89, 2.95, 3.05, 3.08, 3.29]}, "next_atom_beyond_those_A": 3.78, "Voronoi_volume_A3": 16.1, "from_the_nearest_Cu_site_A": 0.46, "Bader_charge_e": 1.61}, "emptiest_Cu_site_before_it_was_emptied": {"height_A": 0.0, "neighbours_A": {"Cu": [2.43, 2.5, 2.54, 2.54, 2.61, 2.61, 2.64, 2.64, 2.67, 2.8, 2.8, 2.89, 2.89]}, "next_atom_beyond_those_A": 3.54, "Voronoi_volume_A3": 12.8}, "nearest_atom_to_that_site_now_A": 2.3, "Zr_to_that_A": 2.34, "over_the_lowest_form_eV": {"r²SCAN": 1.3}}], "lowest_form_over_the_lowest_state_of_Zr_here_eV": {"r²SCAN": 0.07, "PBEsol": 0.11, "RPBE": 0.08}, "main_hops": [{"hop": 1, "between_forms": ["H", "I"], "atoms_that_move_A": [["Zr", 2.01]], "Zr_at_the_top": {"height_A": 0.67, "neighbours_A": {"Cu": [2.55, 2.65, 2.66, 2.66, 2.67, 2.76, 2.87, 2.88, 2.97, 3.2, 3.23]}, "next_atom_beyond_those_A": 3.36, "Voronoi_volume_A3": 17.0, "Bader_charge_e": 1.64}, "top_over_its_two_ends_eV": {"r²SCAN": [0.24, 0.21]}, "top_over_the_lowest_form_eV": {"r²SCAN": 1.51}}, {"hop": 2, "between_forms": ["one that isn't listed", "one that isn't listed"], "atoms_that_move_A": [["Cu", 2.33], ["Cu", 2.22]], "Cu_at_the_top": {"height_A": 2.28, "neighbours_A": {"Cu": [2.33, 2.35, 2.41, 2.43]}, "next_atom_beyond_those_A": 2.68, "Voronoi_volume_A3": 14.4, "Bader_charge_e": -0.05}, "top_over_the_lowest_form_eV": {"r²SCAN": 1.55}}, {"hop": 3, "between_forms": ["one that isn't listed", "I"], "atoms_that_move_A": [["Cu", 2.35]], "Cu_at_the_top": {"height_A": 0.7, "neighbours_A": {"Cu": [2.33, 2.35, 2.39, 2.43, 2.58, 2.58, 2.68], "Zr": [2.81]}, "next_atom_beyond_those_A": 3.1, "Voronoi_volume_A3": 14.4, "Bader_charge_e": -0.08}, "top_over_the_lowest_form_eV": {"r²SCAN": 1.55}}, {"hop": 4, "between_forms": ["E", "F"], "atoms_that_move_A": [["Cu", 2.54]], "Cu_at_the_top": {"height_A": 2.31, "neighbours_A": {"Cu": [2.35, 2.35, 2.4, 2.62, 2.66, 2.69, 2.73, 2.86], "Zr": [2.7]}, "next_atom_beyond_those_A": 3.14, "Voronoi_volume_A3": 14.5, "Bader_charge_e": -0.09}, "top_over_its_two_ends_eV": {"r²SCAN": [0.63, 0.42]}, "top_over_the_lowest_form_eV": {"r²SCAN": 1.57}}, {"hop": 5, "between_forms": ["one that isn't listed", "one that isn't listed"], "atoms_that_move_A": [["Cu", 2.63], ["Cu", 1.74]], "Cu_at_the_top": {"height_A": 0.41, "neighbours_A": {"Cu": [2.21, 2.22, 2.37, 2.39, 2.52, 2.62, 2.73, 2.75]}, "next_atom_beyond_those_A": 3.03, "Voronoi_volume_A3": 12.7, "Bader_charge_e": 0.01}, "top_over_the_lowest_form_eV": {"r²SCAN": 1.98}}, {"hop": 6, "between_forms": ["D", "G"], "atoms_that_move_A": [["Cu", 2.6], ["Cu", 2.26], ["Cu", 2.01], ["Zr", 1.67], ["Cu", 1.09]], "Zr_at_the_top": {"height_A": 1.09, "neighbours_A": {"Cu": [2.47, 2.56, 2.59, 2.59, 2.68, 2.78, 2.8, 2.86, 2.87, 2.89, 2.96]}, "next_atom_beyond_those_A": 3.35, "Voronoi_volume_A3": 14.9, "Bader_charge_e": 1.57}, "top_over_its_two_ends_eV": {"r²SCAN": [1.51, 0.75]}, "top_over_the_lowest_form_eV": {"r²SCAN": 1.99}}], "lowest_route_along_[-111]": {"hops_in_a_repeat": 14, "repeat_A": {"[-111]": 6.19, "[2-57]": 0.0}, "highest_hop": 4, "migration_barrier_eV": {"r²SCAN": 1.57, "PBEsol": 1.64, "RPBE": 1.33}}, "lowest_route_along_[2-57]": {"hops_in_a_repeat": 11, "repeat_A": {"[-111]": 2.06, "[2-57]": 5.26}, "highest_hop": 6, "migration_barrier_eV": {"r²SCAN": 1.99, "PBEsol": 2.04, "RPBE": 1.71}}}, {"defect": "Zr as an interstitial, or on a site beside an interstitial Cu atom", "searched": {"PET-MAD": {"starts": 206, "forms": 112, "paths": 323}, "r²SCAN": {"forms": 24, "paths": 19}}, "forms": [{"form": "A", "Zr": {"height_A": 0.01, "neighbours_A": {"Cu": [2.64, 2.66, 2.7, 2.71, 2.73, 2.76, 2.76, 2.77, 2.77, 3.1, 3.1, 3.12, 3.14, 3.14, 3.14, 3.28]}, "next_atom_beyond_those_A": 3.92, "Voronoi_volume_A3": 15.3, "from_the_nearest_Cu_site_A": 0.13, "Bader_charge_e": 1.62}, "Cu_atom_farthest_off_a_site": {"height_A": 1.12, "neighbours_A": {"Cu": [2.23, 2.31, 2.42, 2.42, 2.42, 2.46, 2.51, 2.53, 2.56, 2.72]}, "next_atom_beyond_those_A": 3.26, "Voronoi_volume_A3": 11.4, "from_the_nearest_Cu_site_A": 1.16}, "Zr_to_that_A": 5.87, "host_atoms_well_off_their_sites": 2, "over_the_lowest_form_eV": {"r²SCAN": 0.0}}, {"form": "B", "Zr": {"height_A": 0.0, "neighbours_A": {"Cu": [2.63, 2.67, 2.71, 2.71, 2.71, 2.74, 2.75, 2.75, 2.75, 3.1, 3.1, 3.1, 3.11, 3.16, 3.16, 3.31]}, "next_atom_beyond_those_A": 4.04, "Voronoi_volume_A3": 15.2, "from_the_nearest_Cu_site_A": 0.08, "Bader_charge_e": 1.61}, "Cu_atom_farthest_off_a_site": {"height_A": 1.12, "neighbours_A": {"Cu": [2.23, 2.31, 2.39, 2.41, 2.42, 2.47, 2.49, 2.52, 2.6, 2.7]}, "next_atom_beyond_those_A": 3.29, "Voronoi_volume_A3": 11.3, "from_the_nearest_Cu_site_A": 1.17}, "Zr_to_that_A": 5.56, "host_atoms_well_off_their_sites": 2, "over_the_lowest_form_eV": {"r²SCAN": 0.03}}, {"form": "C", "Zr": {"height_A": 1.22, "neighbours_A": {"Cu": [2.56, 2.65, 2.66, 2.67, 2.68, 2.7, 2.73, 2.73, 2.75, 2.78, 2.8, 2.8, 2.95]}, "next_atom_beyond_those_A": 3.49, "Voronoi_volume_A3": 14.1, "from_the_nearest_Cu_site_A": 0.18, "Bader_charge_e": 1.58}, "Cu_atom_farthest_off_a_site": {"height_A": 1.19, "neighbours_A": {"Cu": [2.28, 2.29, 2.34, 2.36, 2.38, 2.49, 2.52, 2.57], "Zr": [2.56]}, "next_atom_beyond_those_A": 2.98, "Voronoi_volume_A3": 11.3, "from_the_nearest_Cu_site_A": 1.3}, "Zr_to_that_A": 2.56, "host_atoms_well_off_their_sites": 2, "over_the_lowest_form_eV": {"r²SCAN": 0.86}}, {"form": "D", "Zr": {"height_A": 0.98, "neighbours_A": {"Cu": [2.46, 2.59, 2.65, 2.65, 2.65, 2.66, 2.69, 2.7, 2.73, 2.76, 2.79]}, "next_atom_beyond_those_A": 3.08, "Voronoi_volume_A3": 14.0, "from_the_nearest_Cu_site_A": 0.3, "Bader_charge_e": 1.55}, "Cu_atom_farthest_off_a_site": {"height_A": 1.13, "neighbours_A": {"Cu": [2.25, 2.3, 2.35, 2.38, 2.48, 2.49, 2.5, 2.61], "Zr": [2.66]}, "next_atom_beyond_those_A": 2.85, "Voronoi_volume_A3": 11.6, "from_the_nearest_Cu_site_A": 1.2}, "Zr_to_that_A": 2.66, "host_atoms_well_off_their_sites": 2, "over_the_lowest_form_eV": {"r²SCAN": 1.22}}, {"form": "E", "Zr": {"height_A": 1.05, "neighbours_A": {"Cu": [2.58, 2.58, 2.63, 2.71, 2.72, 2.75, 2.77, 2.78, 2.86, 2.87, 2.89, 2.9, 3.06, 3.07]}, "next_atom_beyond_those_A": 3.38, "Voronoi_volume_A3": 14.6, "from_the_nearest_Cu_site_A": 0.38, "Bader_charge_e": 1.6}, "Cu_atom_farthest_off_a_site": {"height_A": 1.11, "neighbours_A": {"Cu": [2.22, 2.26, 2.37, 2.38, 2.39, 2.43, 2.58, 2.68], "Zr": [2.58]}, "next_atom_beyond_those_A": 2.95, "Voronoi_volume_A3": 11.4, "from_the_nearest_Cu_site_A": 1.24}, "Zr_to_that_A": 2.58, "host_atoms_well_off_their_sites": 5, "over_the_lowest_form_eV": {"r²SCAN": 1.61}}, {"form": "F", "Zr": {"height_A": 0.93, "neighbours_A": {"Cu": [2.53, 2.61, 2.64, 2.76, 2.76, 2.79, 2.79, 2.84, 2.91, 3.01, 3.02, 3.16, 3.19]}, "next_atom_beyond_those_A": 3.3, "Voronoi_volume_A3": 15.6, "from_the_nearest_Cu_site_A": 1.25, "Bader_charge_e": 1.62}, "Cu_atom_farthest_off_a_site": {"height_A": 0.79, "neighbours_A": {"Cu": [2.25, 2.26, 2.4, 2.41, 2.45, 2.45, 2.52, 2.68, 2.74]}, "next_atom_beyond_those_A": 3.01, "Voronoi_volume_A3": 11.6, "from_the_nearest_Cu_site_A": 1.34}, "Zr_to_that_A": 3.02, "host_atoms_well_off_their_sites": 7, "over_the_lowest_form_eV": {"r²SCAN": 1.76}}], "lowest_form_over_the_lowest_state_of_Zr_here_eV": {"r²SCAN": 0.09, "PBEsol": 0.11, "RPBE": 0.11}, "main_hops": [{"hop": 1, "between_forms": ["D", "one that isn't listed"], "atoms_that_move_A": [["Cu", 2.09], ["Cu", 2.09], ["Zr", 1.79], ["Cu", 1.19]], "Zr_at_the_top": {"height_A": 0.95, "neighbours_A": {"Cu": [2.54, 2.59, 2.6, 2.66, 2.68, 2.68, 2.79, 2.82, 2.83, 3.01, 3.05, 3.08, 3.14]}, "next_atom_beyond_those_A": 3.28, "Voronoi_volume_A3": 15.0, "Bader_charge_e": 1.6}, "top_over_the_lowest_form_eV": {"r²SCAN": 1.75}}, {"hop": 2, "between_forms": ["E", "C"], "atoms_that_move_A": [["Cu", 2.08], ["Cu", 1.89], ["Cu", 1.05], ["Cu", 0.89]], "Cu_at_the_top": {"height_A": 0.55, "neighbours_A": {"Cu": [2.35, 2.37, 2.37, 2.39, 2.46, 2.56, 2.59, 2.62, 2.85, 2.9]}, "next_atom_beyond_those_A": 2.98, "Voronoi_volume_A3": 12.4, "Bader_charge_e": 0.03}, "top_over_its_two_ends_eV": {"r²SCAN": [0.2, 0.95]}, "top_over_the_lowest_form_eV": {"r²SCAN": 1.81}}, {"hop": 3, "between_forms": ["D", "F"], "atoms_that_move_A": [["Cu", 1.36], ["Zr", 1.19], ["Cu", 1.07], ["Cu", 1.02], ["Cu", 0.99], ["Cu", 0.98]], "Zr_at_the_top": {"height_A": 0.96, "neighbours_A": {"Cu": [2.54, 2.55, 2.65, 2.69, 2.73, 2.8, 2.8, 2.82, 2.82, 2.83]}, "next_atom_beyond_those_A": 3.16, "Voronoi_volume_A3": 15.4, "Bader_charge_e": 1.61}, "top_over_its_two_ends_eV": {"r²SCAN": [0.61, 0.06]}, "top_over_the_lowest_form_eV": {"r²SCAN": 1.82}}, {"hop": 4, "between_forms": ["one that isn't listed", "F"], "atoms_that_move_A": [["Cu", 1.33], ["Cu", 1.19]], "Cu_at_the_top": {"height_A": 0.78, "neighbours_A": {"Cu": [2.21, 2.26, 2.37, 2.46, 2.46, 2.55, 2.63, 2.65, 2.77, 2.78]}, "next_atom_beyond_those_A": 2.98, "Voronoi_volume_A3": 11.8, "Bader_charge_e": -0.0}, "top_over_the_lowest_form_eV": {"r²SCAN": 1.83}}], "lowest_route_along_[-111]": {"hops_in_a_repeat": 12, "repeat_A": {"[-111]": 2.06, "[2-57]": 5.26}, "highest_hop": 4, "migration_barrier_eV": {"r²SCAN": 1.83, "PBEsol": 1.9, "RPBE": 1.62}}, "lowest_route_along_[2-57]": {"hops_in_a_repeat": 12, "repeat_A": {"[-111]": 2.06, "[2-57]": 5.26}, "highest_hop": 4, "migration_barrier_eV": {"r²SCAN": 1.83, "PBEsol": 1.9, "RPBE": 1.62}}}], "result": {"in the perfect crystal": {"carried_in_r²SCAN_by": "Zr in place of Cu, with one Cu vacancy", "activation_energy_eV": {"r²SCAN": 1.56, "PBEsol": 1.67, "RPBE": 1.38}}, "along [-111]": {"carried_in_r²SCAN_by": "Zr in place of Cu, with one Cu vacancy", "activation_energy_eV": {"r²SCAN": 1.64, "PBEsol": 1.76, "RPBE": 1.41}}, "along [2-57]": {"carried_in_r²SCAN_by": "Zr as an interstitial, or on a site beside an interstitial Cu atom", "activation_energy_eV": {"r²SCAN": 1.92, "PBEsol": 2.01, "RPBE": 1.73}}, "segregation_energy_eV_negative_if_bound": {"r²SCAN": -1.41, "PBEsol": -1.39, "RPBE": -1.12}, "easiest_top_over_the_lowest_state_in_the_perfect_crystal_eV": {"r²SCAN": 0.23, "PBEsol": 0.36, "RPBE": 0.29}, "easiest_direction_less_the_perfect_crystal_eV": {"r²SCAN": 0.08, "PBEsol": 0.08, "RPBE": 0.03}, "agreement": "In r²SCAN and PBEsol the activation energy is higher along the boundary. In RPBE the difference is within 0.05 eV of zero. They span 0.05 eV, or 62% of the largest.", "with_the_segregation_energy_counted": {"about": "That difference plus the segregation energy is the change in the activation energy of the flux of Zr, while it's dilute and in equilibrium with the perfect crystal. A strongly bound one soon fills its sites, and then gains less.", "easiest_direction_less_the_perfect_crystal_eV": {"r²SCAN": -1.32, "PBEsol": -1.31, "RPBE": -1.09}, "agreement": "The methods agree on the sign. In r²SCAN, PBEsol and RPBE that flux has a lower activation energy along the boundary. They span 0.23 eV, or 17% of the largest."}, "log10_rates": {"about": "The common logarithm of (kT/h) exp(−E/kT), per second, with that activation energy as E. The prefactor is assumed, and entropies and correlation are left out, so it may be off by a few powers of ten.", "at_100_C": {"easiest direction": {"r²SCAN": -9.3, "PBEsol": -10.9, "RPBE": -6.2, "spread": 4.7}, "perfect crystal": {"r²SCAN": -8.2, "PBEsol": -9.7, "RPBE": -5.7, "spread": 4.0}}, "at_400_C": {"easiest direction": {"r²SCAN": 0.9, "PBEsol": -0.0, "RPBE": 2.6, "spread": 2.6}, "perfect crystal": {"r²SCAN": 1.5, "PBEsol": 0.6, "RPBE": 2.8, "spread": 2.2}}}}, "structures": {"of": "Zr in place of Cu, with one Cu vacancy, at the boundary, relaxed in r²SCAN", "cell_A": [[8.2576, 5.2632, 0.0], [-2.0644, 10.5264, 0.0], [0.0, 0.0, 24.3957]], "boundary_at_z_A": 12.2, "symbols": "Cu Cu Cu Cu Cu Cu Cu Cu Cu Cu Cu Cu Cu Cu Cu Cu Cu Cu Cu Cu Cu Cu Cu Cu Cu Cu Cu Cu Cu Cu Cu Cu Cu Cu Cu Cu Cu Cu Cu Cu Cu Cu Cu Cu Cu Cu Cu Cu Cu Cu Cu Cu Cu Cu Cu Cu Cu Cu Cu Cu Cu Cu Cu Cu Cu Cu Cu Cu Cu Cu Cu Cu Cu Cu Cu Cu Cu Cu Cu Cu Cu Cu Cu Cu Cu Cu Cu Cu Cu Cu Cu Cu Cu Cu Cu Cu Cu Cu Cu Cu Cu Cu Cu Cu Cu Cu Cu Cu Cu Cu Cu Cu Cu Cu Cu Cu Cu Cu Cu Cu Cu Cu Cu Cu Cu Cu Cu Cu Cu Cu Cu Cu Cu Cu Cu Cu Cu Cu Cu Cu Cu Cu Cu Cu Cu Cu Cu Cu Cu Cu Cu Cu Cu Cu Cu Cu Cu Cu Cu Cu Cu Cu Cu Cu Cu Cu Cu Cu Cu Cu Cu Cu Cu Cu Cu Cu Cu Cu Cu Cu Cu Cu Cu Cu Cu Cu Cu Cu Cu Cu Cu Cu Cu Cu Cu Cu Cu Cu Cu Cu Cu Cu Zr", "lowest_form_A": [[6.18, 1.46, 0.0], [4.1, 2.84, 0.0], [1.8, 4.2, 0.0], [1.98, 0.0, 0.0], [4.14, 0.5, 1.17], [2.09, 2.03, 1.32], [6.15, 3.35, 1.59], [6.15, 3.35, 22.8], [2.09, 2.03, 23.08], [4.14, 0.5, 23.23], [8.25, 6.72, 0.0], [6.16, 8.1, 0.0], [3.86, 9.46, 0.0], [4.05, 5.27, 0.0], [6.21, 5.77, 1.17], [4.15, 7.3, 1.32], [8.21, 8.61, 1.59], [8.21, 8.61, 22.8], [4.15, 7.3, 23.08], [6.21, 5.77, 23.23], [10.31, 11.99, 0.0], [8.23, 13.37, 0.0], [5.92, 14.73, 0.0], [6.11, 10.53, 0.0], [8.27, 11.03, 1.17], [6.22, 12.56, 1.32], [10.28, 13.88, 1.59], [10.28, 13.88, 22.8], [6.22, 12.56, 23.08], [8.27, 11.03, 23.23], [4.13, 4.7, 2.22], [6.24, 0.9, 2.4], [4.14, 2.33, 2.76], [2.03, 3.76, 3.08], [6.21, 5.15, 3.52], [2.08, 1.34, 3.82], [6.19, 2.73, 4.15], [4.11, 4.13, 4.57], [6.2, 0.31, 4.87], [4.14, 1.72, 5.25], [2.05, 3.15, 5.58], [6.18, 4.53, 5.94], [2.07, 0.73, 6.29], [6.19, 2.11, 6.65], [4.11, 3.52, 7.0], [2.04, 4.97, 7.34], [4.14, 1.12, 7.73], [2.06, 2.54, 8.07], [6.16, 3.91, 8.39], [2.06, 0.14, 8.72], [6.2, 1.48, 9.18], [2.01, 4.38, 9.79], [4.1, 2.9, 9.49], [2.08, 1.93, 10.62], [6.13, 3.29, 10.86], [4.09, 4.78, 11.03], [6.25, 5.28, 12.2], [2.02, 3.88, 12.2], [4.02, 2.45, 12.2], [4.08, 4.78, 13.36], [6.13, 3.29, 13.53], [2.07, 1.93, 13.77], [4.13, 0.55, 14.12], [2.0, 4.38, 14.6], [4.09, 2.89, 14.91], [6.2, 1.48, 15.21], [2.06, 0.13, 15.67], [6.16, 3.91, 16.0], [2.06, 2.54, 16.33], [4.14, 1.11, 16.67], [2.04, 4.97, 17.06], [4.11, 3.52, 17.39], [6.19, 2.11, 17.75], [2.07, 0.73, 18.1], [6.18, 4.53, 18.46], [2.05, 3.14, 18.82], [4.14, 1.72, 19.15], [6.2, 0.31, 19.53], [4.11, 4.13, 19.83], [6.19, 2.73, 20.25], [2.08, 1.34, 20.58], [6.21, 5.15, 20.88], [2.03, 3.76, 21.32], [4.14, 2.33, 21.63], [6.24, 0.9, 22.0], [4.13, 4.7, 22.18], [6.2, 9.97, 2.22], [8.31, 6.17, 2.4], [6.2, 7.6, 2.75], [4.09, 9.02, 3.07], [8.27, 10.42, 3.52], [4.14, 6.6, 3.8], [8.26, 8.0, 4.14], [6.18, 9.4, 4.57], [8.27, 5.57, 4.88], [6.2, 6.99, 5.21], [4.12, 8.4, 5.56], [8.25, 9.82, 5.94], [4.12, 5.98, 6.25], [8.26, 7.39, 6.63], [6.18, 8.8, 6.98], [4.12, 10.22, 7.34], [6.2, 6.38, 7.62], [4.12, 7.79, 8.03], [8.23, 9.2, 8.39], [4.1, 5.36, 8.67], [8.29, 6.77, 9.13], [6.18, 8.18, 9.42], [4.09, 9.6, 9.83], [6.19, 5.82, 9.97], [4.15, 7.15, 10.5], [8.24, 8.51, 10.87], [6.21, 9.98, 11.02], [8.3, 10.57, 12.2], [4.17, 8.82, 12.2], [6.28, 7.65, 12.2], [8.51, 6.32, 12.18], [6.21, 9.98, 13.38], [8.24, 8.5, 13.52], [4.15, 7.14, 13.89], [6.18, 5.82, 14.42], [4.09, 9.6, 14.56], [6.18, 8.18, 14.98], [8.28, 6.77, 15.27], [4.1, 5.36, 15.72], [8.23, 9.19, 16.01], [4.12, 7.79, 16.36], [6.2, 6.38, 16.77], [4.12, 10.22, 17.06], [6.18, 8.8, 17.42], [8.26, 7.39, 17.77], [4.12, 5.97, 18.14], [8.25, 9.81, 18.46], [4.11, 8.4, 18.84], [6.2, 6.98, 19.19], [8.27, 5.57, 19.52], [6.18, 9.4, 19.83], [8.25, 8.0, 20.26], [4.14, 6.6, 20.59], [8.27, 10.42, 20.88], [4.09, 9.02, 21.33], [6.2, 7.6, 21.64], [8.31, 6.17, 22.0], [6.2, 9.97, 22.18], [8.26, 15.24, 2.22], [10.37, 11.43, 2.4], [8.27, 12.87, 2.76], [6.16, 14.29, 3.08], [10.34, 15.68, 3.53], [6.21, 11.87, 3.81], [10.32, 13.27, 4.14], [8.25, 14.67, 4.58], [10.33, 10.84, 4.87], [8.27, 12.26, 5.22], [6.18, 13.67, 5.58], [10.32, 15.08, 5.97], [6.19, 11.25, 6.27], [10.32, 12.67, 6.64], [8.25, 14.08, 7.01], [6.18, 15.49, 7.34], [8.26, 11.67, 7.64], [6.19, 13.06, 8.07], [10.31, 14.5, 8.45], [6.17, 10.64, 8.68], [10.34, 12.07, 9.14], [8.26, 13.48, 9.46], [6.14, 14.89, 9.8], [8.25, 11.1, 9.98], [6.24, 12.44, 10.58], [10.3, 13.88, 10.94], [8.22, 15.31, 11.05], [10.33, 16.34, 10.28], [6.17, 14.31, 12.2], [8.28, 12.99, 12.19], [10.59, 11.67, 12.19], [8.22, 15.3, 13.34], [10.3, 13.87, 13.46], [6.24, 12.43, 13.81], [8.25, 11.09, 14.42], [6.14, 14.89, 14.59], [8.26, 13.47, 14.93], [10.34, 12.06, 15.25], [6.16, 10.64, 15.71], [10.31, 14.5, 15.95], [6.19, 13.06, 16.33], [8.26, 11.66, 16.76], [6.18, 15.48, 17.05], [8.25, 14.08, 17.38], [10.32, 12.67, 17.75], [6.19, 11.25, 18.13], [10.32, 15.08, 18.43], [6.18, 13.66, 18.81], [8.27, 12.26, 19.18], [10.33, 10.84, 19.53], [8.25, 14.67, 19.81], [10.32, 13.26, 20.25], [6.21, 11.87, 20.58], [10.34, 15.68, 20.87], [6.16, 14.28, 21.32], [8.27, 12.87, 21.64], [10.37, 11.43, 22.0], [8.26, 15.24, 22.17], [6.2, 0.9, 12.2]], "top_of_the_easiest_route_A": [[6.18, 1.46, 0.0], [4.1, 2.84, 0.0], [1.8, 4.2, 0.0], [1.98, 0.0, 0.0], [4.14, 0.5, 1.17], [2.09, 2.03, 1.32], [6.15, 3.35, 1.59], [6.15, 3.35, 22.8], [2.09, 2.03, 23.08], [4.14, 0.5, 23.23], [8.25, 6.72, 0.0], [6.16, 8.1, 0.0], [3.86, 9.46, 0.0], [4.05, 5.27, 0.0], [6.21, 5.77, 1.17], [4.15, 7.3, 1.32], [8.21, 8.61, 1.59], [8.21, 8.61, 22.8], [4.15, 7.3, 23.08], [6.21, 5.77, 23.23], [10.31, 11.99, 0.0], [8.23, 13.37, 0.0], [5.92, 14.73, 0.0], [6.11, 10.53, 0.0], [8.27, 11.03, 1.17], [6.22, 12.56, 1.32], [10.28, 13.88, 1.59], [10.28, 13.88, 22.8], [6.22, 12.56, 23.08], [8.27, 11.03, 23.23], [4.13, 4.7, 2.21], [6.24, 0.9, 2.38], [4.14, 2.34, 2.75], [2.03, 3.76, 3.07], [6.21, 5.14, 3.51], [2.08, 1.34, 3.81], [6.19, 2.73, 4.11], [4.11, 4.14, 4.56], [6.2, 0.3, 4.84], [4.13, 1.72, 5.21], [2.04, 3.13, 5.57], [6.19, 4.52, 5.93], [2.07, 0.72, 6.28], [6.2, 2.11, 6.58], [4.09, 3.54, 6.96], [2.04, 4.95, 7.33], [4.14, 1.17, 7.65], [2.02, 2.52, 8.07], [6.12, 3.81, 8.37], [2.11, 0.12, 8.73], [7.22, 1.65, 9.88], [3.97, 3.07, 9.4], [1.91, 4.41, 9.82], [4.67, 0.91, 10.02], [2.19, 1.85, 10.66], [5.92, 3.35, 10.87], [3.98, 4.86, 11.05], [6.18, 5.32, 12.21], [2.02, 3.84, 12.21], [4.06, 2.53, 12.29], [4.06, 4.82, 13.39], [6.12, 3.38, 13.64], [2.09, 1.88, 13.76], [4.15, 0.55, 14.32], [2.0, 4.35, 14.61], [4.09, 2.92, 14.95], [6.22, 1.53, 15.3], [2.06, 0.12, 15.7], [6.17, 3.95, 16.06], [2.06, 2.53, 16.34], [4.15, 1.12, 16.74], [2.05, 4.96, 17.07], [4.11, 3.53, 17.42], [6.2, 2.13, 17.8], [2.08, 0.73, 18.13], [6.19, 4.55, 18.48], [2.05, 3.15, 18.83], [4.14, 1.72, 19.18], [6.21, 0.31, 19.54], [4.12, 4.13, 19.84], [6.2, 2.73, 20.28], [2.09, 1.35, 20.59], [6.21, 5.16, 20.89], [2.03, 3.76, 21.33], [4.14, 2.34, 21.64], [6.25, 0.9, 22.01], [4.13, 4.7, 22.18], [6.19, 9.96, 2.2], [8.31, 6.17, 2.39], [6.2, 7.6, 2.74], [4.09, 9.02, 3.06], [8.27, 10.41, 3.51], [4.14, 6.6, 3.8], [8.25, 7.98, 4.13], [6.18, 9.38, 4.54], [8.27, 5.56, 4.86], [6.2, 6.96, 5.2], [4.11, 8.4, 5.56], [8.25, 9.78, 5.93], [4.12, 5.99, 6.25], [8.26, 7.36, 6.64], [6.17, 8.75, 6.95], [4.11, 10.26, 7.34], [6.2, 6.35, 7.63], [4.12, 7.82, 8.04], [8.23, 9.14, 8.39], [4.08, 5.41, 8.66], [8.31, 6.68, 9.19], [6.2, 8.14, 9.43], [4.15, 9.64, 9.8], [6.15, 5.78, 9.96], [4.13, 7.2, 10.52], [8.24, 8.46, 10.88], [6.21, 10.04, 10.99], [8.33, 10.52, 12.16], [4.06, 8.96, 12.18], [6.2, 7.71, 12.17], [8.46, 6.29, 12.19], [6.25, 9.99, 13.37], [8.24, 8.47, 13.52], [4.17, 7.21, 13.85], [6.18, 5.86, 14.44], [4.12, 9.63, 14.6], [6.19, 8.2, 14.99], [8.3, 6.77, 15.28], [4.11, 5.38, 15.74], [8.24, 9.2, 16.0], [4.13, 7.8, 16.37], [6.21, 6.4, 16.79], [4.13, 10.23, 17.08], [6.19, 8.82, 17.42], [8.27, 7.4, 17.78], [4.14, 5.98, 18.15], [8.26, 9.82, 18.46], [4.12, 8.4, 18.84], [6.21, 7.0, 19.2], [8.28, 5.58, 19.54], [6.19, 9.41, 19.84], [8.26, 8.0, 20.27], [4.15, 6.6, 20.6], [8.28, 10.42, 20.88], [4.1, 9.02, 21.33], [6.2, 7.61, 21.65], [8.31, 6.17, 22.01], [6.2, 9.97, 22.18], [8.26, 15.23, 2.22], [10.37, 11.43, 2.4], [8.27, 12.87, 2.75], [6.16, 14.29, 3.05], [10.34, 15.68, 3.52], [6.21, 11.86, 3.78], [10.32, 13.26, 4.14], [8.26, 14.67, 4.57], [10.33, 10.83, 4.87], [8.27, 12.25, 5.2], [6.19, 13.67, 5.52], [10.34, 15.09, 5.96], [6.19, 11.22, 6.21], [10.33, 12.67, 6.64], [8.28, 14.08, 6.98], [6.19, 15.46, 7.34], [8.27, 11.64, 7.6], [6.22, 13.02, 7.9], [10.33, 14.54, 8.45], [6.22, 10.54, 8.57], [10.3, 12.07, 9.11], [8.19, 13.46, 9.39], [6.01, 14.72, 9.74], [8.15, 11.14, 9.96], [10.22, 13.79, 10.86], [7.98, 15.22, 11.0], [10.02, 15.89, 12.04], [6.03, 14.18, 12.15], [8.25, 12.95, 12.24], [10.56, 11.66, 12.28], [8.1, 15.24, 13.35], [10.27, 13.87, 13.51], [6.29, 12.49, 13.94], [8.29, 11.1, 14.38], [6.12, 14.9, 14.62], [8.29, 13.48, 15.0], [10.37, 12.05, 15.24], [6.19, 10.66, 15.72], [10.34, 14.48, 16.01], [6.2, 13.08, 16.4], [8.28, 11.66, 16.76], [6.19, 15.5, 17.08], [8.26, 14.08, 17.42], [10.34, 12.66, 17.76], [6.2, 11.25, 18.14], [10.33, 15.08, 18.46], [6.19, 13.68, 18.85], [8.28, 12.26, 19.18], [10.34, 10.84, 19.53], [8.25, 14.67, 19.84], [10.33, 13.26, 20.26], [6.22, 11.87, 20.6], [10.34, 15.68, 20.88], [6.16, 14.29, 21.34], [8.27, 12.87, 21.65], [10.37, 11.43, 22.01], [8.26, 15.24, 22.18], [6.36, 1.05, 12.37]]}, "notes_on_the_results": {"doubts": ["For Zr in place of Cu, with one Cu vacancy, at the boundary: its highest hop along [2-57] moves 5 atoms at once, by 9.6 Å in all, in a cell only 9.8 Å wide, so its barrier may depend on that width.", "For Zr as an interstitial, or on a site beside an interstitial Cu atom, at the boundary: at its highest point in either direction the two sides have sheared by 0.4 Å, which one defect couldn't do to a wide boundary, so that barrier may depend on the cell's width."]}, "run_times": ["search for forms and paths on the learned potential PET-MAD, 29 runs (107 to 205 atoms): 1 to 4,413 s each on 8 vCPUs (AMD EPYC, AMD EPYC 9755).", "search for forms and paths on the learned potential PET-MAD, 4 runs (203 to 205 atoms): 84 to 10,709 s each on 16 vCPUs (AMD EPYC 9755).", "force constants on the learned potential PET-MAD, from which DFT's optimiser starts, 37 runs (203 to 205 atoms): 77 to 802 s each on 8 vCPUs (AMD EPYC 9755).", "r²SCAN relaxations of forms, paths and saddles in the DFT code, 43 runs (203 to 205 atoms): 10 to 286 s each on one H100.", "r²SCAN single point, with a search for lower electronic states, in the DFT code, 27 runs (108 to 205 atoms): 33 to 74 s each on one H100.", "PBEsol stresses of the perfect crystal, for its lattice, in the DFT code (1 atoms): 4 s on 16 vCPUs (AMD EPYC).", "PBEsol single point, with a search for lower electronic states, in the DFT code, 10 runs (203 to 205 atoms): 31 to 38 s each on one H100.", "RPBE stresses of the perfect crystal, for its lattice, in the DFT code (1 atoms): 5 s on 16 vCPUs (AMD EPYC).", "RPBE single point, with a search for lower electronic states, in the DFT code, 10 runs (203 to 205 atoms): 34 to 44 s each on one H100.", "r²SCAN single point, with a search for lower electronic states, in the DFT code (204 atoms): 58 s on one H200.", "PBEsol single point, with a search for lower electronic states, in the DFT code (204 atoms): 28 s on one H200.", "RPBE single point, with a search for lower electronic states, in the DFT code (204 atoms): 30 s on one H200.", "r²SCAN relaxations of forms, paths and saddles in the DFT code, 5 runs (107 to 108 atoms): 172 to 325 s each on 8 vCPUs (AMD EPYC 9755, Intel Xeon 6975P-C).", "PBEsol single point, with a search for lower electronic states, in the DFT code, 4 runs (107 to 108 atoms): 311 to 636 s each on 8 vCPUs (AMD EPYC, AMD EPYC 9755).", "RPBE single point, with a search for lower electronic states, in the DFT code, 4 runs (107 to 108 atoms): 339 to 738 s each on 8 vCPUs (AMD EPYC, AMD EPYC 9755).", "r²SCAN single point, with a search for lower electronic states, in the DFT code, 5 runs (107 to 108 atoms): 371 to 861 s each on 16 vCPUs (AMD EPYC, AMD EPYC 9755, Intel Xeon 6975P-C)."]}